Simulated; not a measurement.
{"formula": "C7H5Cl5OTi", "space_group": "P-1", "property": "refractive index and optical absorption", "method": {"name": "r²SCAN+rVV10 by independent particles, moved to HSE06's gap, without excitons, local fields, phonons or spin–orbit coupling", "program": "dft", "known_error": "In our tests on three crystals of molecules or rare-gas atoms the refractive index was 6 to 9% too high, partly because their relaxed cells are denser than the measured ones."}, "notes": ["The onsets rest on HSE06's gap, which is too narrow in such crystals, and leave out excitons, which lower a real edge and so take back much of that error, or reverse it. In our two tests, that gap lay 0.3 and 0.4 eV above the measured edge of absorption.", "Coordinates of k are in the reciprocal axes of the conventional cell.", "The remaining notes are on the crystal's structure and ground state.", "In a crystal of molecules, the gap in r²SCAN+rVV10 was typically 35 to 45% narrower than by G₀W₀ in our tests."], "values": {"refractive_index_at_long_wavelengths": 1.93, "electronic_permittivity": 3.72, "refractive_index_at_589_nm": 2.03, "refractive_index_at_589_nm_by_polarisation": {"at 32° from c": 1.83, "at 9° from a": 2.08, "at 56° from b": 2.17}, "birefringence_at_long_wavelengths": 0.273, "birefringence_at_589_nm": 0.342, "abbe_number": 10, "onset_of_direct_absorption_at_1_per_μm_eV": 3.1, "onset_above_band_gap_eV": 0.03, "onset_of_direct_absorption_at_10_per_μm_eV": 3.25, "direct_absorption_at_589_nm_per_μm": 0, "efficiency_of_an_ideal_solar_cell_0.5_μm_thick_by_direct_absorption_percent": 3.5}, "structure": {"cell": {"a": 8.116, "b": 8.806, "c": 9.329, "alpha": 64.35, "beta": 77.73, "gamma": 72.7}, "sites": [["Ti", "2i", 0.0541, 0.3137, 0.4308], ["H", "2i", 0.1226, 0.7421, 0.0618], ["H", "2i", 0.1557, 1.0139, 0.829], ["H", "2i", 0.2978, 0.1255, 0.1283], ["H", "2i", 0.3296, 0.3961, 0.8953], ["H", "2i", 0.4457, 0.0798, 0.7364], ["C", "2i", 0.2484, 0.7726, 0.0187], ["C", "2i", 0.2675, 0.9243, 0.8898], ["C", "2i", 0.3631, 0.5041, 0.2364], ["C", "2i", 0.3938, 0.657, 0.0976], ["C", "2i", 0.4243, 0.1547, 0.086], ["C", "2i", 0.4309, 0.9608, 0.8377], ["C", "2i", 0.4418, 0.3063, 0.9556], ["O", "2i", 0.2227, 0.4647, 0.2733], ["Cl", "2i", 0.0278, 0.6891, 0.7817], ["Cl", "2i", 0.143, 0.392, 0.6253], ["Cl", "2i", 0.1457, 0.8068, 0.3841], ["Cl", "2i", 0.2705, 0.0814, 0.4854], ["Cl", "2i", 0.4688, 0.6232, 0.6454]], "relaxed_in": "r²SCAN+rVV10", "starting_structure": "a measured one from the Crystallography Open Database"}, "ground_state": {"method": "r²SCAN+rVV10", "program": "dft", "energy_above_hull_meV_per_atom": 150, "magnetic_order": "none"}, "notes_on_the_results": {"notes": ["Every transition is moved up by 0.79 eV, which makes the least direct gap 3.07 eV, as in HSE06. That is also its band gap.", "The transition across r²SCAN+rVV10's least direct gap, at the zone-boundary point k = (0, 0.5, 0.5), is forbidden or nearly so: its Kane energy 2|p|²/m is under 0.01 eV. The first transition at that point whose mean Kane energy is 1 eV or more lies 1.26 eV higher.", "The polarisations' onsets lie close together: their spread, from where one reaches 1 per μm to where all do, is 0.07 eV.", "Up to 10 eV, the mean ε₂, smoothed by 0.1 eV, has peaks of 5.4 at 4.4 eV, 4.2 at 6.3 eV and 2.3 at 7.1 eV.", "Sunlight (AM1.5G) offers 1.5 mA/cm² above the band gap of 3.07 eV, of which a film 500 nm thick on a mirror, with no reflection at its front, absorbs 1.4. With only the radiative loss of a perfect absorber with that gap, a film's efficiency would be 3.5%."]}, "run_times": {"this_property": ["HSE06 single point with band energies (38 atoms, 3×3×3 k-mesh, bands at 8 k-points): 33 s on 32 vCPUs (AMD EPYC).", "r²SCAN+rVV10 single point with independent-particle optics (38 atoms, 36 k-points, 215 bands, k·p interpolation between the k-points): 54 s on 16 vCPUs (AMD EPYC).", "r²SCAN+rVV10 single point with independent-particle optics (38 atoms, 36 k-points, 1 k-point for the optics, 65 empty bands): 30 s on 16 vCPUs (AMD EPYC).", "Together these used 40 vCPU-minutes."]}}